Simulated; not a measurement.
{"formula": "Rb2PbZn2S4", "space_group": "C2/m", "property": "refractive index and optical absorption", "method": {"name": "r²SCAN+rVV10 by independent particles, moved to HSE06's gap, without excitons, local fields, phonons or spin–orbit coupling", "program": "dft", "known_error": "In our tests on 54 crystals with direct gaps over 1.2 eV, it missed the refractive index measured below the gap by 3% on average, while Abbe numbers were about a quarter too high, and absorption near the edge was often only half the measured."}, "notes": ["If p, d or f levels of Pb form a band edge, spin–orbit coupling mixes them, which can brighten a weak or forbidden transition, though not one that parity forbids, and can shrink the spread between polarisations.", "The onsets share the error of HSE06's gap. In our tests on 56 compounds of Tl, Pb or Bi, HSE06 without spin–orbit coupling missed the measured gap by 0.5 eV on average, and was usually too wide.", "Coordinates of k are in the reciprocal axes of the conventional cell.", "The remaining notes are on the crystal's structure and ground state.", "Without spin–orbit coupling, the gap in r²SCAN+rVV10 of a compound of Pb, Bi or Po can be far wider than the real one, as it is in PbTe and Bi₂Te₃.", "With spin–orbit coupling a gap in r²SCAN+rVV10 is usually too narrow, so it needn't be nearer the real one than the gap without."], "caution": "Some of these results are doubtful; see the notes after them.", "values": {"refractive_index_at_long_wavelengths": 2.31, "electronic_permittivity": 5.34, "refractive_index_at_589_nm": 2.45, "refractive_index_at_589_nm_by_polarisation": {"at 31° from c": 2.38, "along b": 2.45, "at 11° from a": 2.5}, "birefringence_at_long_wavelengths": 0.102, "birefringence_at_589_nm": 0.124, "abbe_number": null, "onset_of_direct_absorption_at_1_per_μm_eV": 3.1, "onset_above_band_gap_eV": 0.81, "onset_of_direct_absorption_at_10_per_μm_eV": 3.86, "direct_absorption_at_589_nm_per_μm": 0, "efficiency_of_an_ideal_solar_cell_0.5_μm_thick_by_direct_absorption_percent": 3.5}, "structure": {"cell": {"a": 15.7, "b": 4.018, "c": 7.823, "beta": 110.72}, "sites": [["Rb", "4i", 0.127, 0, 0.5342], ["Pb", "2a", 0, 0, 0], ["Zn", "4i", 0.3272, 0, 0.0263], ["S", "4i", 0.2087, 0, 0.1603], ["S", "4i", 0.4687, 0, 0.243]], "relaxed_in": "r²SCAN+rVV10", "starting_structure": "a calculated one from the Alexandria database"}, "ground_state": {"method": "r²SCAN+rVV10", "program": "dft", "energy_above_hull_meV_per_atom": 25, "magnetic_order": "none"}, "notes_on_the_results": {"notes": ["Every transition is moved up by 0.47 eV, which makes the least direct gap 2.53 eV, as in HSE06. The band gap in HSE06 is 2.29 eV, and without phonons nothing is absorbed between the two.", "The transition across r²SCAN+rVV10's least direct gap, at a point near k = (0, 0.1, 0.5), is forbidden or nearly so: its Kane energy 2|p|²/m is under 0.01 eV. The first transition at that point whose mean Kane energy is 1 eV or more lies 1.77 eV higher.", "Direct absorption that is under 1 per μm, but can still matter in a thick piece, begins at the least direct gap of 2.53 eV.", "Some polarisation reaches 1 per μm at 2.96 eV, and at 3.15 eV all of them do, a spread of 0.19 eV. The first polarisation lies nearly perpendicular to the ab plane and the last along b, 90° apart.", "Up to 10 eV, the mean ε₂, smoothed by 0.1 eV, has a peak of 11 at 4.9 eV.", "The mean index rises by 0.1177 from 656 to 486 nm, for an Abbe number of 12.3, which doesn't count, since the crystal absorbs at or near those wavelengths.", "Sunlight (AM1.5G) offers 9.1 mA/cm² above the band gap of 2.29 eV, of which a film 500 nm thick on a mirror, with no reflection at its front, absorbs 1.9 by direct transitions. With only the radiative loss of a perfect absorber with that gap, a film's efficiency would be 3.5%.", "Spin–orbit coupling, which is left out, narrows the least direct gap by 0.21 eV, and may move the onsets by as much."]}, "run_times": {"this_property": ["HSE06 single point with band energies (9 atoms, 48 k-points, bands at 3 k-points): 18 s on 16 vCPUs (Intel Xeon).", "r²SCAN+rVV10 single point with independent-particle optics (9 atoms, 80 k-points, 83 bands, k·p interpolation between the k-points): 59 s on 4 vCPUs (Intel Xeon).", "r²SCAN+rVV10 single point with independent-particle optics (9 atoms, 80 k-points, 1 k-point for the optics, 17 empty bands): 39 s on 4 vCPUs (Intel Xeon).", "Together these used 11 vCPU-minutes."]}}